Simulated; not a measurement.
{"material": "PdCu", "structure_type": "space group Pm-3m", "space_group": "Pm-3m (221)", "method": "Plane-wave PAW DFT, on a perfect, fully ordered crystal. r²SCAN, PBEsol and RPBE each relaxed it at 0 K within its space group, and searched its primitive cell for a lower electronic or magnetic state. Each keeps its own lattice. The main method is r²SCAN, whose lattice and moments any further method takes, with no such search. Spin–orbit coupling is left out unless it's named. Each film or square line is a flawless single crystal at 295 K, with the bulk's bands, and with walls that are assumed to scatter every electron diffusely. Grain boundaries, liners, surface states and confinement are left out, so the narrowest widths only show that model's limit. It's solved in the relaxation-time approximation, in which each state takes the transport time of the nearest patch of the Fermi surface in the bulk's full Boltzmann solution for scattering by phonons. A mean is over 192 evenly spread orientations, as for long grains in series.", "lab_check": "This model passed its lab check on elemental metals' films. With diffuse faces the main method differed from 16 measured rises in resistivity of thin single-crystal films, of 6 elemental metals and nearly all from one laboratory, by 39% on average (12 too low), where our limit for passing is 50%, and gave about half of the one magnet's. It differed from 12 less certain values by a factor of 1.5 on average. An earlier study of this model missed a stricter limit on more films. Lines are unchecked. No compound has a firm check.", "conventional_cell_by_method": {"r²SCAN": {"a_A": 2.9798}, "PBEsol": {"a_A": 2.9617}, "RPBE": {"a_A": 3.0461}}, "primitive_cell_in_r²SCAN": {"vectors_A": [[2.9798, 0.0, 0.0], [0.0, 2.9798, 0.0], [0.0, 0.0, 2.9798]], "fractional_sites": [["Pd", 0.0, 0.0, 0.0], ["Cu", 0.5, 0.5, 0.5]]}, "largest_difference_from_a_fuller_solution_on_the_Cartesian_axes_at_5_to_20_nm_percent": {"r²SCAN": 2.6, "PBEsol": 2.5, "RPBE": 3.0, "r²SCAN with spin–orbit coupling": 2.7}, "widths_nm": [2, 3, 4, 5, 7, 10, 15, 20, 30, 50], "mean_resistivity_uohm_cm": {"r²SCAN": {"bulk": 3.76, "film": [24.5, 18.4, 15.2, 13.2, 10.7, 8.81, 7.21, 6.37, 5.5, 4.77], "line": [52.1, 36.5, 28.5, 23.7, 18.2, 13.9, 10.6, 8.87, 7.14, 5.73]}, "PBEsol": {"bulk": 4.41, "film": [23.6, 18.0, 15.0, 13.1, 10.9, 9.06, 7.58, 6.79, 5.98, 5.32], "line": [47.6, 33.7, 26.6, 22.4, 17.4, 13.6, 10.6, 9.02, 7.45, 6.19]}, "RPBE": {"bulk": 4.45, "film": [26.6, 20.1, 16.6, 14.5, 11.9, 9.79, 8.08, 7.19, 6.26, 5.5], "line": [55.0, 38.7, 30.4, 25.4, 19.6, 15.1, 11.6, 9.79, 7.97, 6.5]}, "r²SCAN with spin–orbit coupling": {"bulk": 3.91, "film": [25.4, 19.1, 15.8, 13.7, 11.1, 9.14, 7.48, 6.61, 5.7, 4.95], "line": [53.7, 37.6, 29.5, 24.5, 18.8, 14.4, 11.0, 9.19, 7.39, 5.94]}}, "least_and_most_of_the_orientations_tried_in_r²SCAN_uohm_cm": {"film": {"5 nm": [7.4, 20.1], "10 nm": [5.73, 12.4], "20 nm": [4.77, 8.08]}, "line": {"5 nm": [13.4, 30.5], "10 nm": [8.96, 17.8], "20 nm": [6.55, 11.0]}}, "by_top_face_in_r²SCAN_uohm_cm": {"(001), with the current along [100]": {"film": {"5 nm": 20.1, "10 nm": 12.4, "20 nm": 8.08}, "line": {"5 nm": 30.5, "10 nm": 17.8, "20 nm": 11.0}}, "(001), with the current at right angles to [100]": {"film": {"5 nm": 20.1, "10 nm": 12.4, "20 nm": 8.08}, "line": {"5 nm": 30.4, "10 nm": 17.8, "20 nm": 11.0}}, "(110), with the current along [001]": {"film": {"5 nm": 10.7, "10 nm": 7.98, "20 nm": 6.24}, "line": {"5 nm": 29.8, "10 nm": 17.3, "20 nm": 10.7}}, "(110), with the current at right angles to [001]": {"film": {"5 nm": 7.4, "10 nm": 5.73, "20 nm": 4.77}, "line": {"5 nm": 26.1, "10 nm": 14.9, "20 nm": 9.2}}, "(111), with the current along [10-1]": {"film": {"5 nm": 13.6, "10 nm": 8.87, "20 nm": 6.29}, "line": {"5 nm": 26.4, "10 nm": 15.1, "20 nm": 9.37}}, "(111), with the current at right angles to [10-1]": {"film": {"5 nm": 13.6, "10 nm": 8.87, "20 nm": 6.29}, "line": {"5 nm": 21.5, "10 nm": 12.8, "20 nm": 8.32}}}, "mean_resistivity_of_a_10_nm_line": {"range_across_methods_as_percent_of_their_mean": 11.0, "over_copper's_in_the_same_functional": {"r²SCAN": 1.72, "PBEsol": 1.69, "RPBE": 1.74, "r²SCAN with spin–orbit coupling": 1.78}}, "mean_resistivity_of_a_5_nm_line": {"range_across_methods_as_percent_of_their_mean": 13.0, "over_copper's_in_the_same_functional": {"r²SCAN": 1.64, "PBEsol": 1.56, "RPBE": 1.64, "r²SCAN with spin–orbit coupling": 1.69}}, "run_times": ["r²SCAN relaxation of the crystal, with a search for lower electronic states, in the DFT code (2 atoms): 13 s on 32 vCPUs (AMD EPYC 9755).", "PBEsol relaxation of the crystal, with a search for lower electronic states, in the DFT code (2 atoms): 45 s on 32 vCPUs (Intel Xeon).", "RPBE relaxation of the crystal, with a search for lower electronic states, in the DFT code (2 atoms): 18 s on 32 vCPUs (AMD EPYC 9755).", "r²SCAN phonons and phonon-limited resistivity, in the DFT code (2 atoms): 34 s on one H100.", "PBEsol phonons and phonon-limited resistivity, in the DFT code (2 atoms): 146 s on 32 vCPUs (Intel Xeon).", "RPBE phonons and phonon-limited resistivity, in the DFT code (2 atoms): 46 s on one H100.", "r²SCAN with spin–orbit coupling phonons and phonon-limited resistivity, in the DFT code (2 atoms): 768 s on 32 vCPUs (AMD EPYC 9755)."]}